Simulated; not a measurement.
{"series": "Loss of StBu from MMe2(StBu) as a radical, in the gas", "what_changes": "the central atom, M", "about": "These values are gathered from the members' own records, and the series may have further members that aren't given here. A pair of members is compared in the methods that have both. The methods disagree on it if two put it in opposite orders, each by more than any stated margin, and it's otherwise too close to tell if one is within that margin. Signs are counted likewise. A percentage is null where the mean size is within the margin. Agreement between methods doesn't show that they're right.", "quantities": [{"quantity": "the reaction's enthalpy at 298 K, in kJ/mol", "methods_and_checks": ["Single points, in Gaussian bases, on PBE0-D3(BJ) structures, with shared vibrational and spin–orbit terms. CCSD(T) is in a triple-zeta basis, with MP2's correction to quadruple zeta. A member may never have been made. The check that follows covers only the members that are marked as within it. On 36 measured main-group bond enthalpies (nearly all to H, halogens or alkyls, and none of them to Ga or In), ωB97M-V is off by a mean of 10 kJ/mol (3.1%), and passes the marks that were set beforehand."], "members": [{"member": "BMe2(StBu)", "ωB97M-V": 442.6, "PBE0-D3(BJ)": 429.2, "r²SCAN-D4": 417.7, "ωB97M(2)": 443.2, "CCSD(T)": 438.0}, {"member": "AlMe2(StBu)", "ωB97M-V": 394.2, "PBE0-D3(BJ)": 373.9, "r²SCAN-D4": 371.3, "ωB97M(2)": 389.9, "CCSD(T)": 386.6}, {"member": "GaMe2(StBu)", "ωB97M-V": 350.2, "PBE0-D3(BJ)": 344.9, "r²SCAN-D4": 341.1, "ωB97M(2)": 356.2, "CCSD(T)": 356.7}, {"member": "InMe2(StBu)", "ωB97M-V": 313.6, "PBE0-D3(BJ)": 305.0, "r²SCAN-D4": 298.4, "ωB97M(2)": 315.9, "CCSD(T)": 313.8}], "agreement": {"margin": 4.0, "all methods": {"on_each_member's_sign": {"agree": 4, "disagree": 0}, "on_each_pair's_order": {"agree": 6, "disagree": 0}}, "PBE0-D3(BJ) against ωB97M-V": {"on_each_member's_sign": {"agree": 4, "disagree": 0}, "on_each_pair's_order": {"agree": 6, "disagree": 0}, "mean_difference": -11.9, "mean_absolute_difference_as_percent_of_the_mean_size": 3.2, "mean_absolute_difference_in_changes_between_members_as_percent_of_their_mean_size": 11.6}, "r²SCAN-D4 against ωB97M-V": {"on_each_member's_sign": {"agree": 4, "disagree": 0}, "on_each_pair's_order": {"agree": 6, "disagree": 0}, "mean_difference": -18.0, "mean_absolute_difference_as_percent_of_the_mean_size": 4.8, "mean_absolute_difference_in_changes_between_members_as_percent_of_their_mean_size": 12.8}, "ωB97M(2) against ωB97M-V": {"on_each_member's_sign": {"agree": 4, "disagree": 0}, "on_each_pair's_order": {"agree": 6, "disagree": 0}, "mean_difference": 1.15, "mean_absolute_difference_as_percent_of_the_mean_size": 0.9, "mean_absolute_difference_in_changes_between_members_as_percent_of_their_mean_size": 7.6}, "CCSD(T) against ωB97M-V": {"on_each_member's_sign": {"agree": 4, "disagree": 0}, "on_each_pair's_order": {"agree": 6, "disagree": 0}, "mean_difference": -1.38, "mean_absolute_difference_as_percent_of_the_mean_size": 1.3, "mean_absolute_difference_in_changes_between_members_as_percent_of_their_mean_size": 10.9}}}, {"quantity": "the length of the bond that breaks, in Å", "methods_and_checks": ["Relaxed in PBE0-D3(BJ), in the DFT code. On 33 measured gas-phase bond lengths, PBE0-D3(BJ) is off by a mean of 0.009 Å (0.5%), and passes the marks that were set beforehand."], "members": [{"member": "BMe2(StBu)", "PBE0-D3(BJ)": 1.785}, {"member": "AlMe2(StBu)", "PBE0-D3(BJ)": 2.186}, {"member": "GaMe2(StBu)", "PBE0-D3(BJ)": 2.196}, {"member": "InMe2(StBu)", "PBE0-D3(BJ)": 2.398}]}]}